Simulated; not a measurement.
{"property": "capture of carriers at a defect's level", "host": "β-Ga₂O₃", "formula": "Ga2O3", "space_group": "C2/m", "defect": "Hf on a site of Ga next to a vacancy of O", "symbol": "Hf_Ga–v_O", "level": "(+2/+1)", "lies_on": "site 2 of Ga's 2 kinds (6 O at a mean 2.00 Å in the crystal) and site 2 of O's 3 kinds (4 Ga at a mean 2.01 Å in the crystal)", "method": "Every value is calculated by DFT, and not measured, in our plane-wave PAW DFT code. Each is under its method's name: the screened hybrid HSE06; DD-r²SCAN, which is r²SCAN with a share of 1/ε∞ = 0.265 of unscreened exact exchange; the middle-range hybrid HISS; or plain r²SCAN, whose gap is too narrow. The cell has 170 sites, on r²SCAN's lattice, with one mean-value k-point and smooth cutoffs centred on 510 eV (HSE06 and HISS) and 540 eV (DD-r²SCAN and r²SCAN). Each charge's start came from a search of many sites, shapes and spins in r²SCAN and HSE06, on an earlier build. HSE06 relaxed those starts. To find two states that a downhill path joins, one charge's structure is then given the other charge and relaxed. Each method relaxed both states at those spins, and followed each along the line through the minima, with closed shells kept unpolarised. Lower electronic states were searched for at both minima's structures, and not at the other points. The points take a looser SCF tolerance than the default, which moved a test's energy by under 0.2 meV. Where the carrier leaves its orbital on the defect, the difference of the two curves is extended as a straight line. Levels have Kumagai and Oba's correction (Phys. Rev. B 89, 195205), and count from that method's own band edges. The ions beyond the cell are added, as a second vibration that a point charge displaces, to the relaxation energies, Huang–Rhys factors, light, barriers and cross-sections. Cross-sections follow Alkauskas, Yan and Van de Walle (Phys. Rev. B 90, 075202), on each method's anharmonic curves. All take HSE06's electron–phonon coupling with the bands within 26 meV of the edge, uncorrected for the cell's charge, and a point charge's Sommerfeld factor at HSE06's harmonic mean mass. That analysis is by our own code. There is no spin–orbit coupling, dispersion term, vibrational entropy or narrowing of the gap by vibrations.", "lab_check": {"result": "This kind missed most of the marks that were set before it was compared with measurements. Only its levels passed. The figures are HSE06's, mostly for Si, Ge and GaN, and no gate oxide or silicon nitride was checked.", "levels": "Passed in HSE06 and DD-r²SCAN, and missed in the other two. 55 of 57 were found, and missed by 0.13 eV on average (10% of the gap), and by up to 0.67. DD-r²SCAN's missed by 0.13, HISS's by 0.18 and r²SCAN's by 0.28. Differences within a host missed by 0.14 eV, which is 90% of their mean size, though those over 0.2 eV had the right sign in 93% of pairs. The only three in oxides (Ga₂O₃ and ZnO) were all about 0.4 eV too shallow (34 to 71% of their depth). HSE06's gaps of GaN and AlN are 8% too narrow, and the other hybrids' 5 to 16% too wide. Oxides' gaps may be further off.", "relaxation_energies": "Missed. 20 were too large by 0.17 eV on average (53% of the measured mean), as an offset and not a factor, and the other hybrids' were larger still. In GaN about 0.07 eV of that comes from how the measured ones are defined. Changes within a host were good to 28%, and those over 0.1 eV had the right sign in 96% of pairs. Ten phonon energies were 37% too low, largely as they leave out the ions beyond the cell.", "light": "Missed. All 16 energies were too low, by 0.45 eV on average (17%; DD-r²SCAN's missed by 12% and HISS's by 11%) and by up to 1.3 in ZnO, though changes over 0.2 eV within a host all had the right sign. Ten widths in GaN were within 11% on average, but their order was unreliable.", "cross_sections": "Missed badly. 30 of 44 got a value. The 16 that release under three times their relaxation energy were off by a median factor of 10, and by up to 10⁵. The other 14 were off by a median factor of about 6,000, and by up to 10¹⁰ or more, nearly all too low, as were all 7 at attractive centres.", "barriers": "Missed. The cross-sections' own had a value for only 11, which missed by 0.02 eV on average, or as much as their size. Of the 16 classical barriers on the curves, 8 were under 0.1 eV, and the rest were 0.12 to 2.3 eV. So a high barrier or a small cross-section here doesn't show that the real capture is slow."}, "known_error": "A random sample, of 69 levels of 25 defects, was repeated in HSE06 in a cell about twice as large, at one k-point. In gaps over 2 eV the levels moved by 0.3% of the gap on average, the relaxation energies by 1.5% of their mean and the barriers by 5% of theirs. In narrower gaps those were 1.3%, 7% and 27%, the last mostly in a few cases. Cross-sections typically moved under twofold, but at worst by over 10⁵ (in Ge). By the later, fuller set of those repeats, about one in nine distances between the minima, and one in seven Huang–Rhys factors, moved by 10% or more. Searching 26 crossings in all coordinates changed their barriers by about 20% of their mean, and lowered 5 by over 0.1 eV. In a small cell, VASP's HSE06 repeated 172 sums of the two relaxation energies to 0.3% of their mean in the wider gaps, and to 0.5% in the narrower. In one more it ended in another electronic state, and was 55% higher. A barrier that rests on an extended curve is rough. Searching 61 defects again, with three times the random moves, found a lower state at 7 of their 183 stable charges (4%).", "definitions": "Q is the mass-weighted distance along the straight line from the higher charge's minimum (x = 0) to the lower's (x = 1). A charge's relaxation energy is its energy at the other's structure above its own minimum. Its phonon energy is from the cell's curvature along Q about that minimum, and its Huang–Rhys factor counts the phonons in its relaxation. A barrier on the curves is the least classical energy at which the two states meet, with the carrier at its band's edge. Tunnelling or a crossing off the line can make a real activation energy far lower, and a repulsive centre's field adds to it. Marcus's is (released − λ)²/4λ, for the mean relaxation energy λ, where the two are within twofold. A capture is inverted if it releases more than the final charge's relaxation energy. Light's energies are vertical ones, between the level and that band's edge. They're given where they lie in the gap and both charges keep the carrier on the defect, and don't show that it glows. A width is at half height, for a Gaussian. It takes one vibration along the line for all those in the cell, and so is narrower than they would give wherever soft and stiff ones both take part. A cross-section is for direct capture by many phonons alone, into one final structure, and is the coefficient over √(3kT/m), with the density-of-states mass. It leaves out capture through excited or hydrogen-like states, other vibrations, Auger capture and light, so a real one can be far larger. The carrier is taken to be in its band, though many oxides trap holes by themselves. A host's atom between the sites, with an empty site beside it, has sometimes just swung aside by about 1 Å, with its bonds whole. A small v is a vacancy.", "notes_with_values_in_HSE06_unless_they_name_another_method": ["In this host HSE06 traps a hole with no defect, about 0.24 eV from its band's edge. So a defect binds one only by as much as its level is deeper than that.", "Some of these results are doubtful; see the notes after them."], "band_gap_eV": {"HSE06": 4.21, "DD-r²SCAN": 5.54, "HISS": 5.39, "r²SCAN": 3.02}, "level_above_valence_band_eV": {"HSE06": 2.28, "DD-r²SCAN": 3.08, "HISS": 2.99, "r²SCAN": 1.43}, "distance_between_the_minima_u½Å": {"HSE06": 3.76, "DD-r²SCAN": 3.78, "HISS": 3.81, "r²SCAN": 3.68}, "longest_move_of_an_atom_Å": {"HSE06": 0.32, "DD-r²SCAN": 0.32, "HISS": 0.33, "r²SCAN": 0.31}, "part_of_each_relaxation_energy_from_ions_beyond_the_cell_eV": 0.3, "states": [{"charge": 2, "net_spin_μB": 1, "structure_in_HSE06": "One Hf lies on a 6-fold site of Ga, with 5 O at 1.95 to 2.12 Å. A 4-fold site of O is empty, 2.14 Å from the Hf.", "relaxation_energy_eV": {"HSE06": 1.22, "DD-r²SCAN": 1.3, "HISS": 1.35, "r²SCAN": 1.11}, "phonon_energy_meV": {"HSE06": 22, "DD-r²SCAN": 23, "HISS": 23, "r²SCAN": 22}, "Huang_Rhys_factor": {"HSE06": 45.0, "DD-r²SCAN": 47.0, "HISS": 49.0, "r²SCAN": 41.0}}, {"charge": 1, "net_spin_μB": 0, "structure_in_HSE06": "One Hf lies on a 6-fold site of Ga, with 5 O at 2.01 to 2.13 Å. A 4-fold site of O is empty, 2.02 Å from the Hf.", "relaxation_energy_eV": {"HSE06": 1.22, "DD-r²SCAN": 1.3, "HISS": 1.37, "r²SCAN": 1.11}, "phonon_energy_meV": {"HSE06": 26, "DD-r²SCAN": 26, "HISS": 27, "r²SCAN": 25}, "Huang_Rhys_factor": {"HSE06": 40.0, "DD-r²SCAN": 42.0, "HISS": 43.0, "r²SCAN": 36.0}}], "electron_capture": {"reaction": "Hf_Ga–v_O(+2) + e⁻ → Hf_Ga–v_O(+1)", "centre": "attractive", "energy_released_eV": {"HSE06": 1.93, "DD-r²SCAN": 2.46, "HISS": 2.4, "r²SCAN": 1.59}, "barrier_rests_on_an_extended_curve_in": "DD-r²SCAN and HISS", "barrier_on_the_curves_eV": {"r²SCAN": 0.07}, "Marcus's_barrier_eV": {"HSE06": 0.1, "DD-r²SCAN": 0.26, "HISS": 0.2, "r²SCAN": 0.05}, "emitted_light_eV": {"HSE06": 0.71, "DD-r²SCAN": 1.16, "HISS": 1.04, "r²SCAN": 0.48}, "its_width_at_0_K_eV": {"HSE06": 0.48, "DD-r²SCAN": 0.49, "HISS": 0.51}, "absorbed_light_that_frees_the_carrier_eV": {"HSE06": 3.15, "DD-r²SCAN": 3.76, "HISS": 3.75, "r²SCAN": 2.7}, "doubts_on_the_cross_section": "A value over 1.6e-13 cm² passes what s-wave scattering allows at 300 K, so it only shows that the capture is very fast.", "direct_multiphonon_cross_section_at_300_K_cm²": {"HSE06": 1.3e-13, "DD-r²SCAN": 1.2e-15, "HISS": 7.5e-15, "r²SCAN": 6.5e-13}, "its_range_among_the_hybrids_in_decades": 2.0, "in_HSE06": {"coupling_eV_per_u½Å": 0.11, "coupling_taken_at": "Hf_Ga–v_O(+1)", "Sommerfeld_factor_at_300_K": 15.0, "coefficient_at_300_K_cm³_per_s": 3e-06, "cross_section_cm²": {"150 K": 1e-13, "450 K": 1.8e-13}, "its_activation_energy_near_300_K_eV": 0.02}}, "hole_capture": {"reaction": "Hf_Ga–v_O(+1) + h⁺ → Hf_Ga–v_O(+2)", "centre": "repulsive", "energy_released_eV": {"HSE06": 2.28, "DD-r²SCAN": 3.08, "HISS": 2.99, "r²SCAN": 1.43}, "barrier_on_the_curves_eV": {"r²SCAN": 0.03}, "Marcus's_barrier_eV": {"HSE06": 0.23, "DD-r²SCAN": 0.61, "HISS": 0.49, "r²SCAN": 0.02}, "emitted_light_eV": {"HSE06": 1.05, "DD-r²SCAN": 1.78, "HISS": 1.64, "r²SCAN": 0.32}, "its_width_at_0_K_eV": {"HSE06": 0.5, "DD-r²SCAN": 0.51, "HISS": 0.52}, "absorbed_light_that_frees_the_carrier_eV": {"HSE06": 3.5, "DD-r²SCAN": 4.38, "HISS": 4.35, "r²SCAN": 2.54}, "doubts_on_the_cross_section": "A point charge overstates the repulsion of so heavy or weakly screened a carrier.", "direct_multiphonon_cross_section_at_300_K_cm²": {"HSE06": 1e-23, "DD-r²SCAN": "under 1e-24", "HISS": "under 1e-24", "r²SCAN": 4.1e-21}, "in_HSE06": {"coupling_eV_per_u½Å": 0.003, "coupling_taken_at": "Hf_Ga–v_O(+2)", "Sommerfeld_factor_at_300_K": 1.4e-05, "coefficient_at_300_K_cm³_per_s": 6e-17, "cross_section_cm²": {"150 K": "under 1e-24", "450 K": 1.8e-22}, "its_activation_energy_near_300_K_eV": 0.19}}, "agreement_between_methods": {"the_level_lies": {"in the gap's upper half": "HSE06, DD-r²SCAN and HISS", "in the gap's lower half": "r²SCAN"}, "the_lower_barrier_on_the_curves_is": {"the electron's": "HSE06, DD-r²SCAN and HISS", "neither, within 0.05 eV or both too high": "r²SCAN"}, "the_electron's_capture_is": {"inverted": "HSE06, DD-r²SCAN, HISS and r²SCAN"}, "the_hole's_capture_is": {"inverted": "HSE06, DD-r²SCAN, HISS and r²SCAN"}, "range_of_λ_among_the_hybrids_as_percent_of_its_mean": 10}, "atoms_in_HSE06": {"orbital_that_takes_the_carrier": "By Löwdin's projections at x = 0.5 and one k-point, which can make like atoms differ, it has 36% on Ga1 (mostly p), 12% on Hf1 (mostly d) and 5% on Ga2 (mostly p), and 4% on the half of the atoms that is furthest from the defect.", "bonds_and_near_distances_that_change_most_Å_from_+2_to_+1": ["Ga1–Hf1 3.414 → 3.026", "Ga2–Ga1 3.689 → 3.332", "Ga3–Ga1 3.686 → 3.337", "O8–Ga1 1.826 → 1.934", "O6–Ga1 1.827 → 1.903", "O7–Ga1 1.825 → 1.901", "O1–Hf1 1.952 → 2.018", "Ga4–O9 2.059 → 2.122", "Ga5–O10 2.058 → 2.119"], "shortest_distances_between_a_vacancy's_neighbours_Å": ["Ga–Hf 3.41 → 3.03 (3.28 in the perfect crystal)", "Ga–Ga 3.33 → 3.24 (3.04 in the perfect crystal)", "Ga–Hf 3.39 → 3.26 (3.11 in the perfect crystal)", "Ga–Hf 3.40 → 3.27 (3.11 in the perfect crystal)", "Ga–Ga 3.69 → 3.33 (3.45 in the perfect crystal)", "Ga–Ga 3.69 → 3.34 (3.45 in the perfect crystal)"], "columns": "atom | place at x = 0, in Å from the defect's middle | move to x = 1, in Å | moments at x = 0 and 1, in μB | Bader charges likewise", "nearest_atoms": ["Hf1 | -1.00 0.00 -0.38 | 0.13 0.00 0.00 | 0.16 0.00 | 2.66 2.64", "Ga1 | 2.36 -0.01 -0.99 | -0.23 0.00 0.23 | 0.35 0.00 | 1.41 0.94", "O1 | -2.93 0.00 -0.69 | 0.06 0.00 0.01 | 0.01 0.00 | -1.33 -1.34", "O2 | -0.53 1.59 -1.51 | -0.03 0.03 -0.02 | 0.02 0.00 | -1.35 -1.35", "O3 | -0.53 -1.59 -1.51 | -0.03 -0.03 -0.02 | 0.02 0.00 | -1.35 -1.35", "O4 | -0.99 1.48 1.15 | -0.02 0.02 -0.02 | 0.01 0.00 | -1.37 -1.37", "O5 | -0.98 -1.48 1.15 | -0.02 -0.02 -0.01 | 0.01 0.00 | -1.37 -1.37", "Ga2 | 0.83 1.66 1.93 | 0.03 -0.04 -0.07 | 0.05 0.00 | 1.98 1.95", "Ga3 | 0.84 -1.67 1.93 | 0.02 0.04 -0.07 | 0.05 0.00 | 1.98 1.95", "O6 | 3.32 1.51 -0.63 | 0.00 -0.03 0.00 | 0.05 0.00 | -1.32 -1.33", "O7 | 3.32 -1.52 -0.63 | 0.00 0.03 0.00 | 0.05 0.00 | -1.32 -1.33", "O8 | 1.86 -0.01 -2.74 | 0.01 0.00 0.07 | 0.05 0.00 | -1.33 -1.34", "Ga4 | 2.24 1.52 -3.88 | -0.01 -0.03 0.07 | 0.00 0.00 | 2.06 2.05", "Ga5 | 2.24 -1.54 -3.89 | -0.01 0.03 0.07 | 0.00 0.00 | 2.05 2.05", "O9 | 2.40 3.03 -5.27 | -0.01 0.01 0.01 | 0.00 0.00 | -1.34 -1.34", "O10 | 2.39 -3.04 -5.28 | -0.01 0.00 0.01 | 0.00 0.00 | -1.34 -1.34"]}, "curves_in_HSE06": {"columns": "x | Q in u½Å | the cell's energy in eV above its own minimum, of Hf_Ga–v_O(+2) | of Hf_Ga–v_O(+1). Brackets mark a point that the curve leaves out, as one charge's electrons are changing their state there or before it, and a dash one that wasn't obtained.", "points": ["-2.23 | -8.38 | 2.434 | –", "-1.41 | -5.29 | 1.308 | (3.220)", "-0.87 | -3.27 | 0.571 | (2.428)", "-0.40 | -1.50 | 0.129 | 1.617", "0.00 | 0.00 | 0.000 | 0.928", "0.25 | 0.94 | 0.055 | 0.553", "0.50 | 1.88 | 0.223 | 0.259", "0.75 | 2.82 | 0.512 | 0.068", "1.00 | 3.76 | 0.925 | 0.000", "1.36 | 5.13 | 1.752 | 0.157", "1.71 | 6.41 | 2.765 | 0.616", "2.05 | 7.69 | (3.968) | 1.416", "2.39 | 9.00 | – | 2.617"]}, "host_crystal": {"primitive_cell_Å": ["0.0000 3.0398 0.0000", "-1.3888 0.0000 5.6410", "6.1283 -1.5199 0.0022"], "supercell_matrix": [[-2, -2, -1], [-4, 1, 0], [1, -1, -2]], "nearest_image_Å": 12.6, "means_over_directions_in_r²SCAN": {"optical_permittivity": 3.78, "static_permittivity": 11.0, "mean_longitudinal_optical_phonon_meV": 80}, "masses_of_one_band_and_valley_in_HSE06": {"electron": {"density_of_states": 0.27, "harmonic_mean": 0.27}, "hole": {"density_of_states": 3.7, "harmonic_mean": 3.6}}}, "notes_on_the_results": {"notes_with_values_in_HSE06_unless_they_name_another_method": ["This Hf_Ga–v_O(+2) lies 0.69 eV above the lowest that was found at that charge, which lies on site 1 of O's 3 kinds (3 Ga at a mean 1.91 Å in the crystal) and site 2 of Ga's 2 kinds (6 O at a mean 2.00 Å in the crystal) and is no longer the defect as it's named. The level between the two charges' lowest states, which needs a change of site, is at 2.54 eV from the valence band's edge.", "Hf_Ga–v_O(+2) is never the lowest charge if another defect of the same atoms counts at +3 and the lowest form at +2 doesn't (a negative U), by at least 0.77 eV: +3 and +1 are equal at 2.63 eV from the valence band's edge, though their lowest states and its own aren't all on one kind of site.", "This Hf_Ga–v_O(+1) lies 0.42 eV above the lowest that was found at that charge, which lies on site 2 of Ga's 2 kinds (6 O at a mean 2.00 Å in the crystal) and site 3 of O's 3 kinds (3 Ga at a mean 1.87 Å in the crystal). The level between the two charges' lowest states, which needs a change of site, is at 2.54 eV from the valence band's edge.", "In the search for starts this pair at +2 and +1 lay above its separated parts at every Fermi level, so there it isn't bound, and would last only while they can't move."]}, "run_times": ["HSE06 relaxation and search for lower electronic states in our DFT code, 4 runs (169 atoms): 22 to 37 s each on one H100.", "HSE06 in our DFT code: both charges' relaxations, the points of both curves, and the searches for lower electronic states (169 atoms): 185 s on one H100.", "HSE06 relaxation of the perfect supercell, and band edges in the primitive cell, in our DFT code (170 atoms): 19 s on one H200.", "HSE06 electron–phonon couplings with the band edges in our DFT code (169 atoms): 155 s on one H100.", "DD-r²SCAN in our DFT code: both charges' relaxations, the points of both curves, and the searches for lower electronic states (169 atoms): 252 s on one H100.", "DD-r²SCAN relaxation of the perfect supercell, and band edges in the primitive cell, in our DFT code (170 atoms): 17 s on one H200.", "HISS in our DFT code: both charges' relaxations, the points of both curves, and the searches for lower electronic states (169 atoms): 297 s on one H100.", "HISS relaxation of the perfect supercell, and band edges in the primitive cell, in our DFT code (170 atoms): 51 s on one H200.", "r²SCAN in our DFT code: both charges' relaxations, the points of both curves, and the searches for lower electronic states (169 atoms): 828 s on 32 vCPUs (Intel Xeon 6975P-C).", "r²SCAN relaxation of the perfect supercell, and band edges in the primitive cell, in our DFT code (170 atoms): 20 s on 32 vCPUs (AMD EPYC)."]}